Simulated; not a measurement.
{"formula": "Mg5Pt6Sb", "space_group": "Immm", "property": "Bader charges", "method": {"name": "r²SCAN, with Bader's analysis of the density", "program": "our DFT code", "known_error": "In our tests on over 100 crystals, our DFT code's and VASP's mean charges of an element differed by 0.01 e in the median, and by about 0.3 e at most, in perchlorates, where our DFT code's match a calculation with all the electrons."}, "notes": ["Sites are numbered by element in the order of the structure's list, and are given only where an element's atoms differ by 0.05 e or more.", "A Bader charge is not an oxidation state: in a salt it's usually smaller, and in an alloy it also counts how the atoms share the space.", "Our own script averages the atoms' charges, and gives any maximum of the density on a bond between two like atoms of a non-metal or metalloid to those atoms.", "Electrons between the atoms, as in an electride, count as an atom's unless the density has a maximum there.", "The values leave out spin–orbit coupling."], "values": {"mean_charges_e": {"Mg": 1.63, "Pt": -1.44, "Sb": 0.48}, "charges_of_unlike_sites_e": {"Pt1": -1.36, "Pt2": -1.47}, "mean_basin_volumes_Å3": {"Mg": 5.2, "Pt": 24.6, "Sb": 17.9}}, "structure": {"cell": {"a": 4.175, "b": 7.368, "c": 12.461}, "sites": [["Mg", "2a", 0, 0, 0], ["Mg", "4i", 0, 0, 0.3279], ["Mg", "4j", 0.5, 0, 0.1647], ["Pt", "4h", 0, 0.2531, 0.5], ["Pt", "8l", 0, 0.2503, 0.1678], ["Sb", "2d", 0.5, 0, 0.5]], "relaxed_in": "r²SCAN", "starting_structure": "a calculated one from the Alexandria database"}, "ground_state": {"method": "r²SCAN", "program": "our DFT code", "energy_above_hull_meV_per_atom": 50, "magnetic_order": "none"}, "run_times": {"this_property": ["Our DFT code, r²SCAN single point with Bader charges (12 atoms, 480 k-points): 31 s on 16 vCPUs (Intel Xeon)."]}}